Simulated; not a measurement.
{"film": "amorphous SiBCN with 8% H", "guest": "Mo", "charge": "0", "method": "Plane-wave PAW DFT in our DFT code, at Γ, in fixed periodic cells with one added atom of the guest. Many starts were proposed by a learned potential, and r²SCAN found every structure here, with a cutoff of 330 eV, coarse grids and a held total spin. Energies are single points at those structures, with a free spin and the program's search for lower electronic states, in r²SCAN, r²SCAN+rVV10 and PBEsol at 570 eV, and in HSE06 and DD-PBE0 at 510 eV. (The cutoffs are smooth, and the program's warnings quote their upper ends, 10% higher.) Another method may prefer another site, spin or path than r²SCAN's. DD-PBE0 is PBE0 with 1/ε∞ of exact exchange, here 0.27. A full shell with a wide gap was tested for a magnetic state only in r²SCAN. There is no spin–orbit coupling, and no thermal or zero-point term. A cell's highest filled and lowest empty Kohn–Sham levels are given where they lie at the guest, shifted for its images, which can put them outside the gap.", "cells": "The film is modelled by 5 periodic cells, with no surface, which were chosen from 12 for a low energy and a wide gap. Each was built from chosen groups, with no dangling bond, by Wooten, Winer and Weaire's bond switching on our own rough springs, at a chosen 2.3 g/cm³, so its chemistry is assumed, and a deposited film has more defects. The learned potential PET-MAD-S 1.6 then relaxed each, with or without a brief anneal, and kept whichever of 20 or more local disturbances lowered it, and r²SCAN+rVV10 relaxed it to zero stress. This record uses 3 of them. Once relaxed, the first has a threefold Si, a twofold B and two threefold C, and the second a twofold N.", "check_against_measurements": "This film and charge haven't been checked. In the method's main check, which it missed, singly charged ions' barriers in SiO₂ and As₂Se₃ were about a quarter too low. Six looser comparisons were from 56% too low to 31% too high, and four disputed or doubtful measurements were missed by factors of 2 to 9.", "known_errors": "Cells' barriers scatter by a median 21% of their mean. A missed chain leaves a barrier too high, and a missed site too low. Searched twice as hard from another seed, 11 barriers under 2.8 eV moved by a mean of 7% (37% at worst). Higher ones are usually too high: 11 moved by a mean of 12% (39% at worst), mostly downwards. The RPA, at r²SCAN's structures, differed from 113 full shells' barriers by a mean of 4%, and VASP's r²SCAN from 14 barriers by 1%. In cells four times as large, 9 barriers at charge +1 moved by a mean of 1.4%, and 3 other saddles weren't found again. Real films have rarer and deeper traps, and other defects, than a few small cells do.", "film_alone": {"atoms_in_a_cell": {"Si": 28, "B": 24, "N": 54, "C": 8, "H": 10}, "density_g_per_cm3": 2.4, "r²SCAN_permittivity_at_Γ_as_a_median_of_three_cells": {"static": 6.78, "optical": 3.76}, "gap_at_Γ_eV": {"r²SCAN": 2.57, "r²SCAN+rVV10": 2.55, "PBEsol": 2.1, "HSE06": 3.32, "DD-PBE0": 4.23}, "flaws_summed_over_these_cells": {"Si with 3 bonds": 1, "Si with 5 bonds": 1, "B with 2 bonds": 1, "N with 4 bonds": 4, "C with 3 bonds": 2, "N with 2 bonds": 1, "B with 4 bonds": 2}}, "definitions": "A cell's barrier is the highest top on the lowest chain of hops found that takes the guest from its lowest site to a site at least 10 Å away, and counts from the lowest site. The search, in r²SCAN, pulled the guest from the low sites in many directions, ran elastic bands between some of them, converged the saddles that mattered, and relaxed to both sides of each. The other methods were run only at the first site and r²SCAN's one or two highest tops, so they can miss their own highest. It's that atom's own barrier, with no field and no other defect. The charge is the whole cell's, and the barrier has no correction for its images. The film's strain energy is that of its atoms as they stand, with the guest taken away, over the untouched film. Its lasting change compares the last site with the first, each emptied and relaxed. Two of the film's atoms count as bonded up to 0.33 Å over their covalent radii's sum, unless both are Si, Ge, B or P and they share two or more N, O or C neighbours. A bond is listed as broken or made only if their distance also changes by over 0.5 Å, and a metal's contacts with metals, Si or Ge aren't listed.", "this_charge's_mean_energy_over_the_stablest_at_mid-gap_eV": {"r²SCAN": 0.0, "HSE06": 0.0}, "mean_barrier_eV": {"r²SCAN": 4.66, "r²SCAN+rVV10": 4.69, "PBEsol": 4.83, "HSE06": 4.78, "DD-PBE0": 4.78}, "methods_spread_percent_of_r²SCAN's": 4, "methods_agree_on_the_cells'_order": true, "rates": {"about": "log₁₀ of the rate a second of such a move, from each method's mean barrier, with an assumed prefactor of 10¹³ a second, no field, and the film and the charge unchanged. An error of 0.2 eV is 1.5 powers of ten at 400 °C.", "100 °C": {"r²SCAN": -49.9, "r²SCAN+rVV10": -50.3, "PBEsol": -52.2, "HSE06": -51.6, "DD-PBE0": -51.6, "r²SCAN's_slowest_and_fastest_cells": [-69.4, -28.2]}, "400 °C": {"r²SCAN": -21.9, "r²SCAN+rVV10": -22.1, "PBEsol": -23.2, "HSE06": -22.8, "DD-PBE0": -22.8, "r²SCAN's_slowest_and_fastest_cells": [-32.7, -9.9]}}, "by_cell": {"cell 1": {"search": "15 paths that a learned potential proposed, 653 pulls (287 of them drawing together atoms of the film that had lost a bond) and 14 bands met 340 sites and 62 converged saddles, in 38,721 force calls, of which the last 14,521 gained little or nothing.", "barrier_eV": {"r²SCAN": 6.1, "r²SCAN+rVV10": 6.07, "PBEsol": 6.04, "HSE06": 6.37, "DD-PBE0": 6.4}, "r²SCAN": {"lowest_site": {"film's_bonds_changed": {"broken": {"Si–N": 4, "B–C": 1}, "made": {"Si–C": 1, "Si–N": 2, "B–N": 1}}, "neighbours_Å": "N 2.04, N 2.09, N 2.16, N 2.33, Si 2.33, Si 2.39, N 2.57", "guest's_Bader_charge_e": 1.23, "cell's_moment_μB": 0, "highest_filled_level": {"over_the_film's_valence_edge_eV": 1.05, "share_on_the_guest": 0.58}, "lowest_empty_level": {"over_the_film's_valence_edge_eV": 2.68, "share_on_the_guest": 0.47}, "film's_strain_energy_eV": 4.14, "atoms_within_3.6_Å_of_the_guest_xyz": "N 0.40 1.12 -1.66; N -1.52 1.31 0.59; N 0.69 -1.46 1.43; N 1.11 1.51 1.38; Si -1.51 -1.69 -0.55; Si -0.67 0.02 -2.30; N 2.26 -0.65 -1.04; H 1.28 0.93 2.20; H 1.80 -1.42 -1.53; Si -0.49 2.35 1.50; Si 2.08 0.88 -1.87; B -0.20 -2.49 1.78; N -0.84 -3.16 0.60; Si -2.97 1.81 -0.21; Si 2.22 -1.67 2.14; Si 2.65 2.18 0.78; C -3.30 -1.28 0.14"}, "highest_top": {"distance_from_the_lowest_site_Å": 7.3, "film's_bonds_changed_since_then": {"broken": {"Si–N": 2}, "made": {"Si–N": 1}}, "neighbours_Å": "C 2.08, B 2.10, N 2.12, N 2.29, N 2.38, N 2.39", "guest's_Bader_charge_e": 1.52, "cell's_moment_μB": 0.0, "guest's_Hirshfeld_moment_μB": 0.85, "highest_filled_level": {"over_the_film's_valence_edge_eV": 0.18, "share_on_the_guest": 0.33}, "lowest_empty_level": {"over_the_film's_valence_edge_eV": 1.0, "share_on_the_guest": 0.39}, "film's_strain_energy_eV": 6.72, "atoms_within_3.6_Å_of_the_guest_xyz": "C 1.85 -0.07 0.95; B -1.18 1.23 1.22; N -1.00 1.86 -0.12; N -2.14 0.14 0.79; N -1.12 -0.53 -2.03; N 1.57 0.98 -1.51; B -2.18 1.05 -0.36; B 2.27 -1.41 0.17; Si 2.43 1.41 0.02; N 2.13 -1.54 -1.27; B 2.24 -0.27 -2.03; N -0.67 1.86 2.34; N 1.59 2.79 0.67; B 2.14 0.31 2.51; N 0.13 -1.73 2.85; B -2.15 0.34 -2.53; B -1.12 -1.82 -2.66; N -2.10 -2.55 0.99; Si 0.89 2.70 2.19; Si -3.22 -1.27 0.99"}, "hops": [{"top_eV": 4.7, "neighbours_at_the_top_Å": "N 2.05, N 2.15, N 2.21, B 2.23, N 2.43, Si 2.51, N 2.72", "next_site_eV": 2.1, "neighbours_there_Å": "N 2.01, N 2.02, N 2.14, B 2.23, C 2.31, N 2.31, Si 2.41", "guest_moves_Å": 3.6, "film's_largest_move_Å": 1.7, "lesser_sites_passed": 2}, {"top_eV": 5.4, "neighbours_at_the_top_Å": "N 1.95, B 2.17, N 2.19, H 2.24, N 2.71", "next_site_eV": 3.23, "neighbours_there_Å": "N 2.08, N 2.14, B 2.22, N 2.25, N 2.34, N 2.36, B 2.36, N 2.60", "guest_moves_Å": 3.2, "film's_largest_move_Å": 1.7, "lesser_sites_passed": 3}, {"top_eV": 5.61, "neighbours_at_the_top_Å": "N 1.92, B 2.17, N 2.18, N 2.31", "next_site_eV": 4.3, "neighbours_there_Å": "N 2.02, N 2.10, B 2.20, N 2.28, N 2.40, N 2.42, C 2.55", "guest_moves_Å": 2.8, "film's_largest_move_Å": 1.6}, {"top_eV": 6.1, "top_is": "the highest point of a pull or a band, as no saddle converged", "neighbours_at_the_top_Å": "C 2.08, B 2.10, N 2.12, N 2.29, N 2.38, N 2.39", "next_site_eV": 3.9, "neighbours_there_Å": "N 2.01, B 2.17, N 2.18, N 2.25, B 2.39, C 2.54, B 2.62, N 2.66, Si 2.82", "guest_moves_Å": 1.6, "film's_largest_move_Å": 2.0}, {"top_eV": 5.86, "top_is": "the highest point of a pull or a band, as no saddle converged", "neighbours_at_the_top_Å": "B 1.99, N 2.17, N 2.19, N 2.19, C 2.28, N 2.48, N 2.81", "next_site_eV": 3.87, "neighbours_there_Å": "B 2.06, N 2.09, C 2.19, N 2.23, N 2.31, N 2.32, Si 2.51", "guest_moves_Å": 1.6, "film's_largest_move_Å": 0.9, "lesser_sites_passed": 1}, {"top_eV": 4.43, "neighbours_at_the_top_Å": "N 2.03, N 2.12, N 2.31, N 2.61", "next_site_eV": 4.78, "neighbours_there_Å": "N 2.06, N 2.12, B 2.19, N 2.32, N 2.37", "guest_moves_Å": 4.8, "film's_largest_move_Å": 0.8, "lesser_sites_passed": 4}], "film's_bonds_changed_at_the_end": {"broken": {"Si–N": 2}, "made": {"Si–N": 2, "B–N": 2}}, "lasting_change_in_the_film_eV": 0.83}}, "cell 2": {"search": "10 paths that a learned potential proposed, 713 pulls (257 of them drawing together atoms of the film that had lost a bond) and 20 bands met 321 sites and 64 converged saddles, in 32,209 force calls, of which the last 2,351 gained little or nothing.", "barrier_eV": {"r²SCAN": 3.05, "r²SCAN+rVV10": 3.05, "PBEsol": 3.37, "HSE06": 3.22, "DD-PBE0": 3.19}, "r²SCAN": {"lowest_site": {"film's_bonds_changed": {"broken": {"Si–N": 4, "B–N": 1}, "made": {"Si–N": 2, "Si–B": 1, "B–N": 1}}, "neighbours_Å": "N 2.00, N 2.03, B 2.15, B 2.22, N 2.24, N 2.25", "guest's_Bader_charge_e": 1.46, "cell's_moment_μB": 0, "highest_filled_level": {"over_the_film's_valence_edge_eV": 0.12, "share_on_the_guest": 0.36}, "lowest_empty_level": {"over_the_film's_valence_edge_eV": 1.47, "share_on_the_guest": 0.56}, "film's_strain_energy_eV": 2.68, "atoms_within_3.6_Å_of_the_guest_xyz": "N 0.71 1.01 -1.57; N -0.25 -1.96 -0.45; B -1.88 0.67 0.80; B 1.32 1.74 -0.39; N -0.76 1.55 1.43; N 1.16 -0.13 1.92; C -2.04 -1.00 1.70; H -1.05 1.48 -2.32; Si 0.11 0.92 2.82; Si -1.53 -2.57 0.59; N 0.83 3.06 0.20; B -0.25 2.95 1.17; Si 1.38 -1.89 2.23; N -2.98 1.25 0.09; B 0.53 -3.01 -1.08; B -1.11 -1.08 3.00; Si 1.71 0.55 -2.93; B 2.60 -0.03 2.26; Si 3.25 1.30 -0.44; N -2.00 1.35 -2.66"}, "highest_top": {"distance_from_the_lowest_site_Å": 4.2, "film's_bonds_changed_since_then": {"broken": {"B–N": 1}}, "neighbours_Å": "N 1.95, B 2.04, N 2.10, N 2.20, Si 2.27, N 2.29, N 2.70", "guest's_Bader_charge_e": 1.36, "cell's_moment_μB": 2.0, "guest's_Hirshfeld_moment_μB": 1.33, "highest_filled_level": {"over_the_film's_valence_edge_eV": 0.93, "share_on_the_guest": 0.52}, "lowest_empty_level": {"over_the_film's_valence_edge_eV": 1.81, "share_on_the_guest": 0.44}, "film's_strain_energy_eV": 4.22, "atoms_within_3.6_Å_of_the_guest_xyz": "N -1.91 -0.26 0.29; B 1.67 -0.95 -0.70; N 1.41 0.80 1.34; N 0.16 1.92 -1.07; Si 0.34 2.10 0.81; N 1.14 -1.98 0.24; B -2.09 -1.57 -0.18; N -0.98 -2.32 -0.96; N -1.40 -0.16 -2.48; N -1.21 1.96 1.69; B 0.01 -2.95 -0.09; Si -2.62 1.21 0.87; H -2.30 0.17 -2.16; N 2.95 -0.52 -1.06; B 2.79 1.12 1.08; B 1.13 2.19 -2.25; Si -1.20 -1.86 -2.61; Si -1.33 2.71 -1.63"}, "hops": [{"top_eV": 2.48, "neighbours_at_the_top_Å": "N 1.98, N 2.16, B 2.18, B 2.19, N 2.21, N 2.29, N 2.44", "next_site_eV": 0.58, "neighbours_there_Å": "N 1.97, N 2.02, B 2.08, N 2.21, N 2.31, Si 2.38, N 2.44", "guest_moves_Å": 4.3, "film's_largest_move_Å": 0.9, "lesser_sites_passed": 5}, {"top_eV": 3.05, "neighbours_at_the_top_Å": "N 1.95, B 2.04, N 2.10, N 2.20, Si 2.27, N 2.29, N 2.70", "next_site_eV": 0.73, "neighbours_there_Å": "N 1.94, N 2.12, N 2.16, N 2.22, N 2.49", "guest_moves_Å": 2.5, "film's_largest_move_Å": 0.6, "lesser_sites_passed": 3}, {"top_eV": 1.55, "neighbours_at_the_top_Å": "N 1.93, N 1.98, N 2.13, Si 2.35, N 2.50, N 2.83", "next_site_eV": 0.61, "neighbours_there_Å": "N 2.12, N 2.15, N 2.28, N 2.38, N 2.48, N 2.49", "guest_moves_Å": 0.5, "film's_largest_move_Å": 1.2, "lesser_sites_passed": 2}, {"top_eV": 2.33, "neighbours_at_the_top_Å": "N 2.16, N 2.34, N 2.39, N 2.41", "next_site_eV": 2.16, "neighbours_there_Å": "C 1.94, N 2.22, B 2.28, N 2.35, N 2.43, N 2.46, Si 2.56", "guest_moves_Å": 2.6, "film's_largest_move_Å": 1.1, "lesser_sites_passed": 3}, {"top_eV": 2.76, "neighbours_at_the_top_Å": "B 2.12, C 2.12, N 2.19, N 2.74", "next_site_eV": 0.27, "neighbours_there_Å": "N 1.98, N 2.09, C 2.11, N 2.24, B 2.30", "guest_moves_Å": 4.3, "film's_largest_move_Å": 1.7, "lesser_sites_passed": 8}, {"top_eV": 1.61, "neighbours_at_the_top_Å": "N 1.94, N 2.11, N 2.30, N 2.38", "next_site_eV": 1.15, "neighbours_there_Å": "N 1.71, N 2.12, Si 2.43, N 2.71", "guest_moves_Å": 2.2, "film's_largest_move_Å": 0.8, "lesser_sites_passed": 3}], "film's_bonds_changed_at_the_end": {"broken": {"Si–N": 4, "Si–C": 2}, "made": {"Si–N": 4, "Si–C": 1, "B–C": 1, "B–N": 1}}, "lasting_change_in_the_film_eV": 0.08}}, "cell 3": {"search": "12 paths that a learned potential proposed, 411 pulls (139 of them drawing together atoms of the film that had lost a bond) and 21 bands met 250 sites and 45 converged saddles, in 19,291 force calls, of which the last 7,864 gained little or nothing.", "barrier_eV": {"r²SCAN+rVV10": 4.94, "PBEsol": 5.09, "HSE06": 4.76, "DD-PBE0": 4.75}, "r²SCAN": {"lowest_site": {"film's_bonds_changed": {"broken": {"Si–N": 2}, "made": {"Si–N": 1}}, "neighbours_Å": "N 2.00, B 2.08, N 2.28, N 2.40, N 2.47, Si 2.57, Si 2.65", "guest's_Bader_charge_e": 1.05, "cell's_moment_μB": 0, "highest_filled_level": {"over_the_film's_valence_edge_eV": 0.8, "share_on_the_guest": 0.49}, "film's_strain_energy_eV": 3.38, "atoms_within_3.6_Å_of_the_guest_xyz": "N 1.61 0.86 -0.82; B 2.02 0.22 0.47; N -0.88 2.01 -0.61; N -1.21 1.32 1.60; N 2.11 -1.25 0.07; N -0.08 -1.92 1.55; Si -1.08 0.95 -2.12; Si -0.60 -1.62 -2.02; B -1.84 2.09 0.50; N -1.96 -0.56 -2.17; Si 1.52 -2.65 0.84; B 2.58 0.94 -1.83; Si 0.19 2.56 2.21; N 1.22 3.04 0.94; B -1.22 -2.83 1.48; N 0.14 0.87 -3.33; C 2.95 1.06 1.51; Si 0.18 3.45 -0.40; Si -0.11 -1.30 3.30; B 2.54 2.44 0.68; B -1.72 1.11 2.96"}, "highest_top": {"distance_from_the_lowest_site_Å": 10.3, "film's_bonds_changed_since_then": {"broken": {"Si–N": 3, "N–H": 1}, "made": {"Si–N": 2}}, "neighbours_Å": "H 1.69, N 1.83, N 2.25, Si 2.44, Si 2.63", "guest's_Bader_charge_e": 1.11, "cell's_moment_μB": 0.0, "guest's_Hirshfeld_moment_μB": 0.03, "highest_filled_level": {"over_the_film's_valence_edge_eV": 0.47, "share_on_the_guest": 0.56}, "lowest_empty_level": {"over_the_film's_valence_edge_eV": 1.81, "share_on_the_guest": 0.51}, "film's_strain_energy_eV": 8.25, "atoms_within_3.6_Å_of_the_guest_xyz": "H 0.13 -0.76 -1.51; N 0.04 -1.00 1.54; N -0.68 2.13 -0.21; Si -2.04 -1.12 0.74; Si -1.90 1.51 1.03; B 0.02 -2.45 1.19; N -0.87 -2.84 0.19; N -2.88 0.87 -0.31; C -1.98 0.27 2.34; Si -2.06 1.94 -1.44; B -0.80 -0.57 3.06; H 2.41 0.46 2.17; B -0.07 3.53 -0.03"}, "hops": [{"top_eV": 4.12, "top_is": "the highest point of a pull or a band, as no saddle converged", "neighbours_at_the_top_Å": "N 2.12, C 2.24, N 2.24, Si 2.39, N 2.40, N 2.49, Si 2.54", "next_site_eV": 1.68, "neighbours_there_Å": "N 2.10, B 2.18, N 2.23, C 2.26, Si 2.29, N 2.58", "guest_moves_Å": 4.4, "film's_largest_move_Å": 1.1, "lesser_sites_passed": 9}, {"top_eV": 3.12, "neighbours_at_the_top_Å": "N 1.94, Si 2.34, N 2.50", "next_site_eV": 2.51, "neighbours_there_Å": "N 2.15, N 2.16, B 2.24, N 2.24, Si 2.30, N 2.73", "guest_moves_Å": 2.6, "film's_largest_move_Å": 0.7, "lesser_sites_passed": 1}, {"top_eV": 3.69, "neighbours_at_the_top_Å": "H 1.74, N 2.14, N 2.19, N 2.28, B 2.31, Si 2.56, N 2.77", "next_site_eV": 2.18, "neighbours_there_Å": "H 1.72, N 1.98, N 2.10, N 2.19, B 2.26", "guest_moves_Å": 1.5, "film's_largest_move_Å": 2.3, "lesser_sites_passed": 4}, {"top_eV": 2.79, "neighbours_at_the_top_Å": "H 1.73, N 1.91, N 2.06, B 2.70, N 2.75, Si 2.96", "next_site_eV": 1.89, "neighbours_there_Å": "H 1.71, N 2.02, N 2.08, N 2.10, B 2.27", "guest_moves_Å": 1.0, "film's_largest_move_Å": 1.9, "lesser_sites_passed": 1}, {"neighbours_at_the_top_Å": "H 1.69, N 1.83, N 2.25, Si 2.44, Si 2.63", "next_site_eV": 3.61, "neighbours_there_Å": "H 1.66, N 1.76, N 2.26, Si 2.42, N 2.50, Si 2.62", "guest_moves_Å": 2.3, "film's_largest_move_Å": 1.6, "lesser_sites_passed": 4}, {"top_eV": 4.38, "neighbours_at_the_top_Å": "H 1.68, N 1.71, N 2.24", "next_site_eV": 3.86, "neighbours_there_Å": "H 1.70, N 1.76, N 2.15, C 2.19, B 2.34, Si 2.50", "guest_moves_Å": 2.5, "film's_largest_move_Å": 4.5, "lesser_sites_passed": 1}], "film's_bonds_changed_at_the_end": {"broken": {"Si–N": 3, "Si–C": 1, "B–N": 1, "N–H": 1}, "made": {"Si–B": 1, "Si–N": 3}}, "lasting_change_in_the_film_eV": 0.68}}}, "doubts": ["Some of these results are doubtful; see the notes after them."], "notes_on_the_results": {"doubts": ["At the highest top in cell 1, the state in r²SCAN, r²SCAN+rVV10, PBEsol, HSE06 and DD-PBE0 has opposite spins on different atoms, but the structure was found without spin.", "At the highest top in cell 1, the program questions the state or energy in PBEsol (changed_orbitals).", "The highest top in cell 1 is the highest point of a pull or a band, as no saddle converged, so it's rough.", "At the lowest site in cell 1, the guest binds to or undoes a flaw of the cell's own (C with 3 bonds, N with 4 bonds, Si with 3 bonds, Si with 5 bonds), which may hold some of the charge, and may be rarer in a real film.", "At the highest top in cell 2, the state in r²SCAN, r²SCAN+rVV10, HSE06 and DD-PBE0 has a moment of about 2 μB, but the structure was found with 0.", "At the lowest site in cell 3, the guest binds to or undoes a flaw of the cell's own (N with 4 bonds), which may hold some of the charge, and may be rarer in a real film.", "In the single step over the highest top in cell 3, one of the film's atoms moves 1.6 Å, and the guest only 0.5 Å. That may be what frees the guest, or a lower chain may avoid it."]}, "run_times": ["further relaxations at one charge, in r²SCAN at the searches' cutoff, in our DFT code, 3 runs (125 atoms): 91 to 158 s each on one H200.", "a stretch of the search for hops, in r²SCAN at the searches' cutoff, in our DFT code, 6 runs (125 atoms): 330 to 3,168 s each on one H200.", "searches for saddles and their ends with a learned potential, and not DFT, 6 runs (125 atoms): 520 to 1,277 s each on one shared H100.", "saddles from proposed paths, in r²SCAN at the searches' cutoff, in our DFT code, 3 runs (125 atoms): 320 to 593 s each on one H200.", "a stretch of the search for hops, in r²SCAN at the searches' cutoff, in our DFT code (125 atoms): 1,742 s on one H100.", "single points in r²SCAN, with the search for lower states, in our DFT code, 12 runs (124 to 125 atoms): 249 to 4,033 s each on 8 vCPUs (AMD EPYC, Intel Xeon).", "single points in r²SCAN, then r²SCAN+rVV10, then PBEsol, with the search for lower states, in our DFT code, 6 runs (125 atoms): 239 to 1,140 s each on 8 vCPUs (Intel Xeon).", "single points in HSE06, then DD-PBE0, with the search for lower states, in our DFT code, 5 runs (125 atoms): 451 to 1,517 s each on 16 vCPUs (AMD EPYC, Intel Xeon).", "single points in HSE06, then DD-PBE0, with the search for lower states, in our DFT code (125 atoms): 39 s on one H100.", "relaxations of the film with the guest taken out, in r²SCAN at the searches' cutoff, in our DFT code, 3 runs (124 atoms): 219 to 736 s each on 4 vCPUs (AMD EPYC, Intel Xeon).", "bands that could complete a lower chain, in r²SCAN at the searches' cutoff, in our DFT code (125 atoms): 77 s on one H100."]}